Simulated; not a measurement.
{"formula": "CeZrV2O6", "space_group": "R3", "property": "band gap", "method": {"name": "HSE06, without phonons or spin–orbit coupling", "program": "dft", "known_error": "In our tests on 44 magnetic insulators of 3d metals, HSE06 missed the measured gap, mostly an edge of absorption, by 0.7 eV on average, and was usually too wide."}, "notes": ["Whether the gap is direct is judged in the zone of the magnetic cell, which is twice as large as the crystal's primitive cell and folds its bands.", "HSE06 can hold up moments and open a false gap in a compound that is really a metal, as many with one d electron or a mixed valence are.", "The remaining notes are on the crystal's structure and ground state.", "r²SCAN+U can choose the wrong magnetic order, or give one to a crystal that really has none."], "structure": {"cell": {"a": 5.428, "c": 14.36}, "sites": [["Ce", "3a", 0, 0, 0], ["Zr", "3a", 0, 0, 0.4813], ["V", "3a", 0, 0, 0.2732], ["V", "3a", 0, 0, 0.7781], ["O", "9b", 0.0148, 0.3133, 0.8654], ["O", "9b", 0.0188, 0.5982, 0.0414]], "relaxed_in": "r²SCAN+U (U = 1 eV on Ce and 1 eV on V)", "starting_structure": "a calculated one from the Alexandria database"}, "values": {"band_gap_eV": 2.0, "gap_type": "indirect, but nearly direct", "least_direct_gap_eV": 2.03, "sizes_of_the_largest_moments_within_atomic_spheres_μB": {"V": 2.15, "Ce": 0.94}}, "ground_state": {"method": "r²SCAN+U", "program": "dft", "energy_above_hull_meV_per_atom": 66, "band_gap_eV": 0.61, "magnetic_order": "antiferromagnetic"}, "notes_on_the_results": {"notes": ["The remaining notes are on the crystal's structure and ground state.", "Against the structure on which the magnetic orders were first compared, the lowest one's relaxation shifts atoms by up to 0.11 Å."]}, "run_times": {"this_property": ["HSE06 single point with band energies (20 atoms, 32 k-points, bands at 1 k-point, spin-polarised): 9.0 min on 16 vCPUs (Intel Xeon)."]}}